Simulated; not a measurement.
{"formula": "Rb2SrAs2O6", "space_group": "C2/m", "property": "effective masses", "method": {"name": "r²SCAN without spin–orbit coupling or phonons, as the bare bands' conductivity masses, averaged over each edge's carriers at 300 K", "program": "The DFT code and BoltzTraP2 26.3.1", "known_error": "In our tests against HSE06 with spin–orbit coupling, r²SCAN's mean masses were 8% off for the electrons of 12 semiconductors and 13% off for the holes of nine, which were mostly too light."}, "notes": ["A carrier's mass is the harmonic mean over directions.", "The distance to the next band is the least at one k-point, among the states within 0.1 eV of the edge.", "Coordinates of k are in the reciprocal axes of the conventional cell.", "The remaining notes are on the crystal's structure and ground state.", "The gap in r²SCAN is typically 20 to 30% too narrow, by our tests."], "values": {"electron_mass_mₑ": 0.98, "electron_masses_by_direction_mₑ": {"at 19° from [101]": 2.0, "across that direction": 0.78}, "electron_density_of_states_mass_mₑ": 1.0, "effective_density_of_conduction_states_at_300_K_per_cm3": 2.6e+19, "conduction_bottom_at": "zone-boundary point k = (0, 0, 0.5)", "distance_to_the_next_conduction_band_eV": 1.32, "hole_mass_mₑ": 1.6, "hole_masses_by_direction_mₑ": {"at 4° from c": 0.83, "along b": 2.0, "at 4° from the normal to the bc plane": 4.8}, "hole_density_of_states_mass_mₑ": 1.8, "effective_density_of_valence_states_at_300_K_per_cm3": 6.2e+19, "valence_top_at": "zone-boundary point k = (0, 0, 0.5)", "distance_to_the_next_valence_band_eV": 0.68}, "structure": {"cell": {"a": 10.728, "b": 6.183, "c": 7.289, "beta": 122.83}, "sites": [["Rb", "4i", 0.2117, 0, 0.6948], ["Sr", "2a", 0, 0, 0], ["As", "4i", 0.4582, 0, 0.3079], ["O", "4i", 0.2716, 0, 0.1584], ["O", "8j", 0.0295, 0.2737, 0.27]], "relaxed_in": "r²SCAN", "starting_structure": "a calculated one from the Alexandria database"}, "ground_state": {"method": "r²SCAN", "program": "dft", "energy_above_hull_meV_per_atom": 35, "magnetic_order": "none"}, "run_times": {"this_property": ["r²SCAN single point with band energies (11 atoms, 48 k-points, bands at 85 k-points): 20 s on 4 vCPUs (Intel Xeon).", "r²SCAN single point with band energies, 4 runs (11 atoms, 48 k-points): from 8 s (bands at 193 k-points) to 13 s (bands at 274 k-points) on 16 vCPUs, summing to 41 s.", "BoltzTraP2, band interpolation and Boltzmann transport (11 atoms, 2 bands, 528 irreducible k-points): 6 s on 4 vCPUs (Intel Xeon).", "Together these used 13 vCPU-minutes."]}}